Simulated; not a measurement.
{"formula": "RuPtGa2", "space_group": "P4/mmm", "property": "orbital make-up of the electronic states", "method": {"name": "r²SCAN, with Löwdin's projections of the states", "program": "our DFT code", "known_error": "In our tests on 61 crystals, our DFT code and VASP agreed within 0.05 eV on a centre and 1 point on a share nine times in ten, but another choice of orbitals often changes a share by 10 to 60% of itself, and typically moves a centre by 0.1 eV, or by 0.3 for an early metal's d and 0.7 for a metal's p."}, "notes": ["Our DFT code projects the states on free atoms' orbitals, made orthogonal by Löwdin's method, and our own script averages over energy, so counts and shares are approximate.", "A shell's centre is the mean energy of the middle 80% of its filled states, over all its element's atoms, and its marks are the means around their 10% and 90% points. Its count includes its share of the bonds, so a formally empty shell has one too.", "Energies are from the Fermi level, and states are counted down to −12 eV, or −17 for Ga 4s and Ga 4p. A shell may have gaps between its marks, so its centre is a mean and needn't be a level. Weight in a distant band can pull a mark far out, and the centre too.", "Densities of states are of both spins, and are converged to about 5%, except beside narrow peaks and in dips. Those at the Fermi level are averaged over about 0.1 eV, so beside a steep edge they take in its tail.", "The rest of the states lies in shells that aren't named, such as most elements' outer s, or in no orbital, as between the atoms. Most metals' empty p shells aren't projected on, so their neighbours' counts and shares take in part of that weight.", "These states are calculated without spin–orbit coupling, which would split Pt 5d."], "caution": "The crystal's structure or ground state is in some doubt; see the notes after the results.", "values": {"filled_shells": {"Ru 4d": {"electrons_per_atom": 7.5, "centre_eV": -2.72, "lower_mark_eV": -5.8, "upper_mark_eV": -1.2}, "Pt 5d": {"electrons_per_atom": 9.0, "centre_eV": -4.39, "lower_mark_eV": -6.8, "upper_mark_eV": -2.1}, "Ga 4s": {"electrons_per_atom": 1.0, "centre_eV": -8.3, "lower_mark_eV": -10.8, "upper_mark_eV": -3.7}, "Ga 4p": {"electrons_per_atom": 2.1, "centre_eV": -5.14, "lower_mark_eV": -9.4, "upper_mark_eV": -1.8}}, "states_at_the_fermi_level_per_eV_per_atom": 0.25, "mean_states_per_eV_per_atom_in_ranges_from_the_fermi_level": {"−1.5 to 0 eV": 0.35, "−0.3 to 0 eV": 0.21, "0 to 0.3 eV": 0.32, "0 to 1.5 eV": 0.47}, "shares_at_the_fermi_level_percent": {"Ru 4d": 49, "Ga 4p": 20, "Ga 4s": 12, "Pt 5d": 11, "the rest": 7}, "states_at_the_fermi_level_per_eV_per_atom_of_its_element": {"Ru 4d": 0.49, "Pt 5d": 0.11, "Ga 4s": 0.062, "Ga 4p": 0.1}}, "structure": {"cell": {"a": 4.199, "c": 3.176}, "sites": [["Ru", "1a", 0, 0, 0], ["Pt", "1c", 0.5, 0.5, 0], ["Ga", "2e", 0, 0.5, 0.5]], "relaxed_in": "r²SCAN", "starting_structure": "a calculated one from the Alexandria database"}, "ground_state": {"method": "r²SCAN", "program": "our DFT code", "energy_above_hull_meV_per_atom": 29, "magnetic_order": "none"}, "notes_on_the_results": {"notes": ["Within 1.5 eV of the Fermi level the density of states, per eV and atom and averaged over about 0.1 eV, is highest (1.03) at the lower end of that range. Within 1.5 eV of the Fermi level it is lowest (0.17) at −0.45 eV.", "The remaining notes are on the crystal's structure and ground state.", "Learned potentials relaxed some other structures of this formula and put them higher, and DFT didn't calculate them, so one may still be lower."]}, "run_times": {"this_property": ["Our DFT code, r²SCAN single point with density of states (4 atoms, 891 k-points, 5,376-point k-mesh for the density of states): 22 s on 4 vCPUs (AMD EPYC)."]}}